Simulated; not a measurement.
{"formula": "AuGaTe4", "space_group": "C2/m", "property": "Bader charges", "method": {"name": "r²SCAN+rVV10, with Bader's analysis of the density", "program": "our DFT code", "known_error": "In our tests on over 100 crystals, our DFT code's and VASP's mean charges of an element differed by 0.01 e in the median, and by about 0.3 e at most, in perchlorates, where our DFT code's match a calculation with all the electrons."}, "notes": ["Sites are numbered by element in the order of the structure's list, and are given only where an element's atoms differ by 0.05 e or more.", "A Bader charge is not an oxidation state: in a salt it's usually smaller, and in an alloy it also counts how the atoms share the space.", "Our own script averages the atoms' charges, and gives any maximum of the density on a bond between two like atoms of a non-metal or metalloid to those atoms.", "Electrons between the atoms, as in an electride, count as an atom's unless the density has a maximum there.", "The values leave out spin–orbit coupling."], "values": {"mean_charges_e": {"Au": -0.29, "Ga": 0.64, "Te": -0.09}, "charges_of_unlike_sites_e": {"Te1": -0.15, "Te2": -0.02}, "mean_basin_volumes_Å3": {"Au": 23.0, "Ga": 15.6, "Te": 30.4}}, "structure": {"cell": {"a": 12.913, "b": 4.109, "c": 7.147, "beta": 122.32}, "sites": [["Au", "2a", 0, 0, 0], ["Ga", "2d", 0, 0.5, 0.5], ["Te", "4i", 0.1306, 0, 0.443], ["Te", "4i", 0.3457, 0, 0.0312]], "relaxed_in": "r²SCAN+rVV10", "starting_structure": "a calculated one from the Alexandria database"}, "ground_state": {"method": "r²SCAN+rVV10", "program": "our DFT code", "energy_above_hull_meV_per_atom": 86, "magnetic_order": "none"}, "run_times": {"this_property": ["Our DFT code, r²SCAN+rVV10 single point with Bader charges (6 atoms, 540 k-points): 21 s on 16 vCPUs (Intel Xeon)."]}}